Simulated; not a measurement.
{"formula": "BaCuPS4", "space_group": "I-4", "property": "refractive index and optical absorption", "method": {"name": "r²SCAN+rVV10 by independent particles, moved to HSE06's gap, without excitons, local fields, phonons or spin–orbit coupling", "program": "dft", "known_error": "In our tests on 54 crystals with direct gaps over 1.2 eV, it missed the refractive index measured below the gap by 3% on average, while Abbe numbers were about a quarter too high, and absorption near the edge was often only half the measured."}, "notes": ["Local fields, which are strong in a molecule or a molecular ion, would lower the index most along its bonds, and can halve the birefringence.", "The onsets share the error of HSE06's gap. In our tests on 80 compounds of Cu or Ag, HSE06 missed the measured gap by 0.35 eV on average, and was usually too narrow.", "Coordinates of k are in the reciprocal axes of the conventional cell.", "The remaining notes are on the crystal's structure and ground state.", "r²SCAN+rVV10 puts Cu's and Ag's filled d levels too high, so such a compound's gap is typically 0.6 to 1.1 eV too narrow, and can close."], "values": {"refractive_index_at_long_wavelengths": 2.28, "electronic_permittivity": 5.18, "refractive_index_at_589_nm": 2.4, "refractive_index_at_589_nm_by_polarisation": {"across c": 2.48, "along c": 2.25}, "birefringence_at_long_wavelengths": 0.204, "birefringence_at_589_nm": 0.231, "abbe_number": 13, "onset_of_direct_absorption_at_1_per_μm_eV": 3.26, "onset_above_band_gap_eV": 0.11, "onset_of_direct_absorption_at_10_per_μm_eV": 3.49, "direct_absorption_at_589_nm_per_μm": 0, "efficiency_of_an_ideal_solar_cell_0.5_μm_thick_by_direct_absorption_percent": 2.4}, "structure": {"cell": {"a": 6.807, "c": 7.751}, "sites": [["Ba", "2a", 0, 0, 0], ["Cu", "2b", 0, 0, 0.5], ["P", "2c", 0, 0.5, 0.25], ["S", "8g", 0.1367, 0.2659, 0.3714]], "relaxed_in": "r²SCAN+rVV10", "starting_structure": "a calculated one from the Alexandria database"}, "ground_state": {"method": "r²SCAN+rVV10", "program": "dft", "energy_above_hull_meV_per_atom": 128, "magnetic_order": "none"}, "notes_on_the_results": {"notes": ["Every transition is moved up by 0.95 eV, which makes the least direct gap 3.26 eV, as in HSE06. The band gap in HSE06 is 3.15 eV, and without phonons nothing is absorbed between the two.", "The transition across r²SCAN+rVV10's least direct gap, at a point near k = (0.16, 0.76, 0), is weak: its Kane energy 2|p|²/m is 0.35 eV, as a mean over polarisations (0.49 across c and 0.08 along c). The first transition at that point whose mean Kane energy is 1 eV or more lies 1.79 eV higher.", "The polarisations' onsets lie close together: their spread, from where one reaches 1 per μm to where all do, is 0.01 eV.", "Up to 10 eV, the mean ε₂, smoothed by 0.1 eV, has 5 peaks, of which the lowest in energy and the most prominent are 2.3 at 3.6 eV, 7.5 at 4.9 eV, 6.4 at 6.5 eV and 6.0 at 8.8 eV.", "Sunlight (AM1.5G) offers 1.2 mA/cm² above the band gap of 3.15 eV, of which a film 500 nm thick on a mirror, with no reflection at its front, absorbs 0.9 by direct transitions. With only the radiative loss of a perfect absorber with that gap, a film's efficiency would be 2.4%."]}, "run_times": {"this_property": ["HSE06 single point with band energies (7 atoms, 4×4×4 k-mesh, bands at 3 k-points): 14 s on 16 vCPUs (AMD EPYC).", "r²SCAN+rVV10 single point with independent-particle optics (7 atoms, 96 k-points, 48-point k-mesh for the optics, 68 bands, k·p interpolation between the k-points): 28 s on 4 vCPUs (AMD EPYC).", "r²SCAN+rVV10 single point with independent-particle optics (7 atoms, 96 k-points, 1 k-point for the optics, 18 empty bands): 20 s on 4 vCPUs (AMD EPYC).", "Together these used 6.9 vCPU-minutes."]}}